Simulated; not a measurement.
{"formula": "RbHgBrF2", "space_group": "P2_1/m", "property": "Bader charges", "method": {"name": "r²SCAN+rVV10, with Bader's analysis of the density", "program": "our DFT code", "known_error": "In our tests on over 100 crystals, our DFT code's and VASP's mean charges of an element differed by 0.01 e in the median, and by about 0.3 e at most, in perchlorates, where our DFT code's match a calculation with all the electrons."}, "notes": ["Sites are numbered by element in the order of the structure's list, and are given only where an element's atoms differ by 0.05 e or more.", "A Bader charge is not an oxidation state: in a salt it's usually smaller, and in an alloy it also counts how the atoms share the space.", "Our own script averages the atoms' charges, and gives any maximum of the density on a bond between two like atoms of a non-metal or metalloid to those atoms.", "The values leave out spin–orbit coupling.", "The remaining notes are on the crystal's structure and ground state.", "The gap of a halide in r²SCAN+rVV10 is typically 25 to 35% too narrow, by our tests."], "values": {"mean_charges_e": {"Rb": 0.88, "Hg": 1.08, "Br": -0.45, "F": -0.75}, "charges_of_unlike_sites_e": {"F1": -0.8, "F2": -0.7}, "mean_basin_volumes_Å3": {"Rb": 26.6, "Hg": 21.4, "Br": 37.2, "F": 15.2}}, "structure": {"cell": {"a": 6.394, "b": 4.604, "c": 8.298, "beta": 99.67}, "sites": [["Rb", "2e", 0.2124, 0.25, 0.4096], ["Hg", "2e", 0.1858, 0.25, 0.913], ["Br", "2e", 0.5328, 0.25, 0.8101], ["F", "2e", 0.9866, 0.25, 0.6571], ["F", "2e", 0.9817, 0.25, 0.0938]], "relaxed_in": "r²SCAN+rVV10", "starting_structure": "a calculated one from the Alexandria database"}, "ground_state": {"method": "r²SCAN+rVV10", "program": "our DFT code", "energy_above_hull_meV_per_atom": 45, "magnetic_order": "none"}, "notes_on_the_results": {"notes": ["The basins leave out 4% of the cell, where the density is under 0.001 electrons per bohr³."]}, "run_times": {"this_property": ["Our DFT code, r²SCAN+rVV10 single point with Bader charges (10 atoms, 160 k-points): 34 s on 4 vCPUs (Intel Xeon)."]}}